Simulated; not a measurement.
{"formula": "C6H11BrN2O", "space_group": "P-1", "property": "band gap", "method": {"name": "HSE06, without phonons or spin–orbit coupling, but for the values that name the coupling", "program": "dft", "known_error": ""}, "notes": ["HSE06's band edges were sought on its k-mesh, at points where the ground state's bands lie at or near their edges, and where its own levels pointed to a narrower gap. So a place that symmetry doesn't fix is usually taken from those bands, and is only rough.", "Coordinates of k are in the reciprocal axes of the conventional cell."], "values": {"band_gap_eV": 3.85, "gap_type": "indirect", "valence_top_at": "zone-boundary point k = (0.5, 0, −0.5)", "conduction_bottom_at": "zone-boundary point k = (0, 0, 0.5)", "least_direct_gap_eV": 3.93, "least_direct_gap_at": "near k = (−0.38, 0.08, 0.4)", "band_gap_with_spin_orbit_eV": 3.85}, "structure": {"cell": {"a": 6.849, "b": 7.972, "c": 8.335, "alpha": 106.16, "beta": 110.39, "gamma": 96.93}, "sites": [["C", "2i", 0.192, 0.2851, 0.5073], ["C", "2i", 0.2073, 0.4789, 0.3364], ["C", "2i", 0.2676, 0.4275, 0.6662], ["C", "2i", 0.2816, 0.631, 0.4986], ["C", "2i", 0.3107, 0.6018, 0.6594], ["C", "2i", 0.3198, 0.8143, 0.487], ["H", "2i", 0.1013, 0.2022, 0.232], ["H", "2i", 0.143, 0.3785, 0.0668], ["H", "2i", 0.1471, 0.146, 0.4954], ["H", "2i", 0.1735, 0.8344, 0.3933], ["H", "2i", 0.2266, 0.6115, 0.1619], ["H", "2i", 0.4786, 0.8193, 0.0973], ["H", "2i", 0.2881, 0.4047, 0.7925], ["H", "2i", 0.2686, 0.8819, 0.0517], ["H", "2i", 0.3666, 0.717, 0.7839], ["H", "2i", 0.3715, 0.9165, 0.6212], ["H", "2i", 0.4405, 0.8335, 0.4319], ["O", "2i", 0.3318, 0.7884, 0.0879], ["N", "2i", 0.1647, 0.3132, 0.3484], ["N", "2i", 0.1725, 0.4923, 0.1737], ["Br", "2i", 0.1752, 0.0953, 0.892]], "relaxed_in": "r²SCAN+rVV10", "starting_structure": "a measured one from the Crystallography Open Database"}, "ground_state": {"method": "r²SCAN+rVV10", "program": "dft", "energy_above_hull_meV_per_atom": 113, "band_gap_eV": 3.07, "magnetic_order": "none"}, "notes_on_the_results": {"notes": ["Spin–orbit coupling doesn't change the gap in r²SCAN on this structure, and so is taken not to change HSE06's."]}, "run_times": {"this_property": ["HSE06 single point with band energies (42 atoms, 18 k-points, bands at 7 k-points): 17 s on 16 vCPUs (AMD EPYC).", "r²SCAN single point, 2 runs (42 atoms): 5 s (36 k-points) and 9 s (96 k-points) on 16 vCPUs (AMD EPYC).", "r²SCAN single point with band energies, 2 runs (42 atoms, 36 k-points): 8 s (bands at 59 k-points) and 9 s (bands at 125 k-points) on 16 vCPUs (AMD EPYC).", "r²SCAN+SOC single point with band energies (42 atoms, 36 k-points, with a search for the band edges over many further k-points): 23 s on 16 vCPUs (AMD EPYC).", "Together these used 19 vCPU-minutes.", "Of these, the runs added for a study of the band edges with spin–orbit coupling (methods run: r²SCAN, r²SCAN+SOC) used 14 vCPU-minutes.", "A calculation may also rest on runs that weren't added for it."]}}